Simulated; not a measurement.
{"formula": "Mg2CoNb2O8", "space_group": "C2/c", "property": "band gap and magnetic moments under pressure", "method": {"name": "r²SCAN+U (U = 2.3 eV on Co), from cells of slightly less and more volume with the shape and atoms relaxed, at 0 K", "program": "dft", "known_error": "In our tests of r²SCAN on nine mostly stiff crystals without moments, the gap's dE/d ln V was on average 1.0 eV from the measured one and its dE/dP 7 meV per GPa, though a soft crystal's error per GPa can be many times that, and those tests say nothing of a magnet's slopes."}, "notes": ["The remaining notes are on the crystal's structure and ground state.", "In our tests on oxides, the gap in r²SCAN with a U missed measured ones by 0.5 eV on average, and was about as often too wide as too narrow.", "r²SCAN+U can choose the wrong magnetic order, or give one to a crystal that really has none."], "caution": "The crystal's structure or ground state is in some doubt; see the notes after the results.", "values": {"gap_slope_with_pressure_meV_per_GPa": -22.6, "gap_slope_with_log_volume_eV": 3.42, "least_direct_gap_slope_with_log_volume_eV": 3.57, "log_moment_slope_with_log_volume": -0.02, "hydrostatic_bulk_modulus_GPa": 151}, "structure": {"cell": {"a": 18.871, "b": 5.949, "c": 5.132, "beta": 90.56}, "sites": [["Mg", "8f", 0.2292, 0.1405, 0.253], ["Co", "4e", 0, 0.1486, 0.25], ["Nb", "8f", 0.1151, 0.3306, 0.7557], ["O", "8f", 0.0584, 0.1243, 0.9127], ["O", "8f", 0.0703, 0.3898, 0.4186], ["O", "8f", 0.1873, 0.3959, 0.042], ["O", "8f", 0.1904, 0.1453, 0.6146]], "relaxed_in": "r²SCAN+U (U = 2.3 eV on Co)", "starting_structure": "a calculated one from the Materials Project"}, "ground_state": {"method": "r²SCAN+U", "program": "dft", "energy_above_hull_meV_per_atom": 15, "band_gap_eV": 3.14, "magnetic_order": "ferromagnetic", "kind_of_order_is_decided_in_this_method": false}, "notes_on_the_results": {"notes": ["With 2% less and more volume (steps of 0.02 in ln V), and the shape and atoms relaxed, in the same magnetic order, the pressure changes by +3.17 and −2.87 GPa, which is a bulk modulus of 151 GPa. Each 1% of volume changes a by 0.38%, b by 0.32% and c by 0.29%, and the angles too.", "The r²SCAN+U gap changes by −67 meV when squeezed and by +70 meV when stretched, so dE/d ln V is 3.42 eV and dE/dP is −22.6 meV per GPa.", "The least direct gap changes by −70 meV when squeezed and by +73 meV when stretched, so its dE/d ln V is 3.57 eV and its dE/dP is −23.6 meV per GPa.", "The integral of the spin density's size, which is 0.23 μB per atom, changes by +0.04% when squeezed and by −0.04% when stretched, so d ln m/d ln V is −0.02. The net moment doesn't change.", "The remaining notes are on the crystal's structure and ground state.", "The magnetic order is undecided, since the lowest states are too close to rank with confidence.", "The gap depends on the order: in r²SCAN+U and on the same k-points, another state, with opposed spins and no net moment, has a gap that is 0.09 eV wider."]}, "run_times": {"this_property": ["r²SCAN+U relaxation in a fixed cell, 7 runs (26 atoms, 128 k-points, spin-polarised): from 34 s (2 steps) to 1.8 min (6 steps) on 16 vCPUs (AMD EPYC), summing to 8.4 min.", "r²SCAN+U single point with band energies, 3 runs (26 atoms, 128 k-points, spin-polarised): from 27 s (bands at 36 k-points) to 35 s (bands at 63 k-points) on 16 vCPUs (AMD EPYC), summing to 90 s.", "Together these used 2.6 vCPU-hours."]}}